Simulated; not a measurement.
{"formula": "NaCaB5O9", "space_group": "P2_1/c", "property": "elastic stiffness", "method": {"name": "r²SCAN, from the stresses under strains of about 1% with the atoms relaxed, at 0 K", "program": "dft", "known_error": "In our tests of r²SCAN on semiconductors and insulators without moments, the bulk modulus was typically 6% from the measured one (167 crystals), and the shear modulus 4%, mostly too high (57)."}, "notes": ["The constants are the independent ones, in Voigt's notation, with x along a and y in the plane of a and b.", "The first three moduli are a polycrystal's, as Hill's means of Reuss's and Voigt's bounds, and they give the sound speeds and the Debye temperature. The hydrostatic bulk modulus is a single crystal's, in the limit of zero pressure. The minimum conductivity is Cahill's estimate of what vibrations alone would carry in the same solid fully disordered, at high temperature, and isn't the crystal's.", "An elastically stable crystal can still have unstable vibrations.", "The remaining notes are on the crystal's structure and ground state.", "The gap in r²SCAN is typically 20 to 30% too narrow, by our tests."], "structure": {"cell": {"a": 6.429, "b": 13.825, "c": 7.821, "beta": 108.91}, "sites": [["Na", "4e", 0.0268, 0.0891, 0.3428], ["Ca", "4e", 0.3997, 0.7378, 0.4292], ["B", "4e", 0.0695, 0.1411, 0.8781], ["B", "4e", 0.0928, 0.2457, 0.6277], ["B", "4e", 0.2725, 0.546, 0.7303], ["B", "4e", 0.3532, 0.1097, 0.7392], ["B", "4e", 0.4151, 0.5622, 0.1691], ["O", "4e", 0.0172, 0.7208, 0.7561], ["O", "4e", 0.0252, 0.1694, 0.0418], ["O", "4e", 0.054, 0.5534, 0.6911], ["O", "4e", 0.2558, 0.1886, 0.602], ["O", "4e", 0.2768, 0.0155, 0.659], ["O", "4e", 0.3027, 0.1291, 0.9029], ["O", "4e", 0.3429, 0.654, 0.1482], ["O", "4e", 0.3621, 0.0426, 0.2952], ["O", "4e", 0.4055, 0.6222, 0.7185]], "relaxed_in": "r²SCAN", "starting_structure": "a calculated one from the Open Quantum Materials Database"}, "values": {"bulk_modulus_GPa": 59.5, "shear_modulus_GPa": 31.9, "young_modulus_GPa": 81.1, "poisson_ratio": 0.27, "elastically_stable": true, "elastic_constants_GPa": {"C11": 191, "C12": 36.6, "C13": 31.2, "C22": 107, "C23": 38.4, "C33": 67.0, "C44": 28.9, "C55": 24.2, "C66": 39.7, "C15": 20.5, "C25": 1.2, "C35": -6.5, "C46": 6.9}, "density_g_per_cm3": 2.64, "hydrostatic_bulk_modulus_GPa": 54.9, "bulk_modulus_bounds_GPa": [54.9, 64.1], "shear_modulus_bounds_GPa": [27.9, 35.8], "universal_anisotropy_index": 1.6, "bulk_over_shear_modulus": 1.87, "young_moduli_along_x_y_z_GPa": [150, 82.3, 47.7], "linear_compressibilities_along_x_y_z_per_TPa": [2.46, 4.46, 11.3], "longitudinal_sound_speed_km_per_s": 6.22, "transverse_sound_speed_km_per_s": 3.48, "mean_sound_speed_km_per_s": 3.87, "debye_temperature_K": 530, "minimum_lattice_thermal_conductivity_W_per_m_K": 1.6}, "measured": ["Measured: density 2.601 g/cm³ (calculated from X-ray cell)."], "ground_state": {"method": "r²SCAN", "program": "dft", "energy_above_hull_meV_per_atom": 2, "magnetic_order": "none"}, "run_times": {"this_property": ["r²SCAN relaxation in a fixed cell for the elastic constants, 9 runs (64 atoms, 40 k-points): from 22 s (3 steps) to 2.0 min (7 steps) on 16 vCPUs, summing to 11 min."]}}